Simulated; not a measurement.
{"formula": "LaYS2F2", "space_group": "P4mm", "property": "orbital make-up of the electronic states", "method": {"name": "r²SCAN, with Löwdin's projections of the states", "program": "our DFT code", "known_error": "In our tests on 61 crystals, our DFT code and VASP agreed within 0.05 eV on a centre and 1 point on a share nine times in ten, but another choice of orbitals often changes a share by 10 to 60% of itself, and typically moves a centre by 0.1 eV, or by 0.3 for an early metal's d and 0.7 for a metal's p."}, "notes": ["Our DFT code projects the states on free atoms' orbitals, made orthogonal by Löwdin's method, and our own script averages over energy, so counts and shares are approximate.", "A shell's centre is the mean energy of the middle 80% of its filled states, over all its element's atoms, and its marks are the means around their 10% and 90% points. Its count includes its share of the bonds, so a formally empty shell has one too.", "What a shell has below the lowest energy that is counted, as in the 2s bands of N, O and F, is left out, so its count can be short.", "Energies are from the valence-band top, and states are counted down to −12 eV. A shell may have gaps between its marks, so its centre is a mean and needn't be a level. Weight in a distant band can pull a mark far out, and the centre too.", "The shares of the highest filled and the lowest empty state are means over any states that are degenerate with them. Those within 0.3 eV can differ, since a flatter band nearby can outweigh that state.", "The rest of the states lies in shells that aren't named, such as most elements' outer s, or in no orbital, as between the atoms. Most metals' empty p shells aren't projected on, so their neighbours' counts and shares take in part of that weight.", "The d shells of La and Y are wide enough to take in part of the neighbours' states, so their weight in the filled states can be too high.", "The f shell of La is empty in the free atom, so its count is mixed in from other states, and its weight in the filled states depends much on the projection.", "r²SCAN puts the empty f levels of La too low, so their share of the lowest empty states can be too high.", "The remaining notes are on the crystal's structure and ground state.", "The gap in r²SCAN is typically 20 to 30% too narrow, by our tests."], "values": {"filled_shells": {"La 5d": {"electrons_per_atom": 1.5, "centre_eV": -3.65, "lower_mark_eV": -10.2, "upper_mark_eV": -0.8}, "La 4f": {"electrons_per_atom": 0.2, "centre_eV": -2.34, "lower_mark_eV": -6.6, "upper_mark_eV": -0.4}, "Y 4d": {"electrons_per_atom": 1.4, "centre_eV": -3.54, "lower_mark_eV": -10.0, "upper_mark_eV": -0.9}, "S 3p": {"electrons_per_atom": 4.7, "centre_eV": -1.53, "lower_mark_eV": -2.8, "upper_mark_eV": -0.5}, "F 2p": {"electrons_per_atom": 5.5, "centre_eV": -5.44, "lower_mark_eV": -6.2, "upper_mark_eV": -4.4}}, "shares_within_0.3_eV_of_the_valence_band_top_percent": {"S 3p": 85, "F 2p": 3, "Y 4d": 2, "La 4f": 2, "La 5d": 2, "the rest": 4}, "shares_within_0.3_eV_of_the_conduction_band_bottom_percent": {"La 5d": 53, "Y 4d": 29, "La 4f": 8, "S 3p": 1, "the rest": 9}, "shares_of_the_highest_filled_state_percent": {"S 3p": 90, "La 4f": 4, "F 2p": 2, "Y 4d": 1, "La 5d": 1, "the rest": 2}, "shares_of_the_lowest_empty_state_percent": {"La 5d": 53, "Y 4d": 32, "La 4f": 6, "the rest": 9}}, "structure": {"cell": {"a": 3.919, "c": 6.918}, "sites": [["La", "1a", 0, 0, 0], ["Y", "1b", 0.5, 0.5, 0.4581], ["S", "1a", 0, 0, 0.5713], ["S", "1b", 0.5, 0.5, 0.8659], ["F", "2c", 0.5, 0, 0.2359]], "relaxed_in": "r²SCAN", "starting_structure": "a calculated one from the Open Quantum Materials Database"}, "ground_state": {"method": "r²SCAN", "program": "our DFT code", "energy_above_hull_meV_per_atom": 32, "magnetic_order": "none"}, "run_times": {"this_property": ["Our DFT code, r²SCAN single point with density of states (6 atoms, 196 k-points, 1,568-point k-mesh for the density of states): 23 s on 4 vCPUs (AMD EPYC)."]}}